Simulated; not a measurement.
{"formula": "W2Te3Se", "space_group": "Pm", "property": "phonon spectrum", "method": {"name": "harmonic phonons by finite displacements in r²SCAN+rVV10", "program": "The DFT code for the forces and phonopy 4.13 for the interpolation, with our own scripts for the force constants and sums", "known_error": "In our tests on crystals that r²SCAN makes metals without moments, the entropy at 298 K was typically 2% from the measured one and at worst 13% too low (13 crystals), the highest optical frequency at Γ, without any longitudinal shift, typically 4% and at worst 14% (14), and the zone's boundary wasn't tested."}, "notes": ["The force constants are from frozen waves at 8 distinct wavevectors, on a superlattice that is at least 6 Å across. The softest waves were calculated again with more k-points.", "The electrons are smeared by 0.15 eV, which weakens any anomaly that comes from the Fermi surface.", "The sums over the modes are given whether or not the crystal survives to each temperature, and leave out anharmonicity, thermal expansion and the electrons' part.", "The k-points can move a metal's low modes far: in our tests a denser mesh raised one by half in one metal, and made a large imaginary one real in another.", "An instability that the Fermi surface causes between the calculated wavevectors could be missed, as could a weak one to a uniform strain.", "The Debye temperature is that of a Debye spectrum with the same mean frequency, and can lie far from the usual one, which rests on the sound waves.", "The dispersion's lines are in the reciprocal axes of the conventional cell, and run from Γ up to the wave that doubles the primitive cell. A point with * is interpolated, which is least sure for the lowest branches, and can make a real mode imaginary. On a superlattice under 10 Å across, a low mode with * can be off by half or more, as one was in our test of HfVGe.", "Wavevectors q are in the reciprocal axes of the conventional cell.", "The values leave out spin–orbit coupling."], "caution": "Some of these results are doubtful; see the notes after them.", "structure": {"cell": {"a": 6.258, "b": 3.432, "c": 7.124, "beta": 90.87}, "sites": [["W", "1a", 0, 0, 0], ["W", "1b", 0.3561, 0.5, 0.0277], ["Te", "1a", 0.2632, 0, 0.3058], ["Te", "1a", 0.6021, 0, 0.8011], ["Te", "1b", 0.752, 0.5, 0.2226], ["Se", "1b", 0.0899, 0.5, 0.7552]], "relaxed_in": "r²SCAN+rVV10", "starting_structure": "a calculated one from the Open Quantum Materials Database"}, "values": {"has_imaginary_modes": false, "highest_frequency_cm-1": 281, "optical_frequencies_at_gamma_cm-1": [97, 102, 108, 115, 125, 133, 135, 160, 166, 173, 177, 202, 226, 232, 281], "frequencies_at_zone_boundary_cm-1": {"q = (0, 0, 1/2)": [14, 15, 28, 93, 99, 107, 116, 124, 133, 136, 160, 165, 172, 175, 201, 225, 231, 281], "q = (1/2, 0, 0)": [46, 56, 64, 68, 99, 108, 116, 116, 122, 143, 151, 163, 172, 180, 200, 222, 230, 279], "q = (1/2, 0, 1/2)": [47, 49, 65, 67, 97, 109, 115, 116, 126, 144, 153, 163, 170, 178, 201, 221, 230, 280], "q = (0, 1/2, 0)": [76, 84, 95, 98, 115, 117, 119, 138, 150, 153, 166, 168, 180, 188, 208, 210, 241, 260], "q = (1/2, 1/2, 1/2)": [77, 82, 92, 104, 124, 129, 131, 137, 144, 152, 166, 167, 172, 180, 210, 217, 241, 263], "q = (1/2, 1/2, 0)": [80, 84, 96, 105, 121, 127, 130, 136, 145, 151, 168, 168, 172, 182, 209, 215, 243, 263], "q = (0, 1/2, 1/2)": [84, 88, 94, 98, 114, 116, 118, 137, 151, 153, 166, 168, 179, 187, 209, 212, 240, 260]}, "dispersion_cm-1": {"(ζ, 0, 0)": {"ζ = 0": [0, 0, 0, 97, 102, 108, 115, 125, 133, 135, 160, 166, 173, 177, 202, 226, 232, 281], "ζ = 1/8*": [8, 17, 30, 94, 100, 107, 116, 123, 132, 140, 159, 165, 172, 177, 201, 225, 232, 281], "ζ = 1/4*": [20, 33, 59, 83, 92, 107, 117, 122, 131, 144, 155, 164, 171, 178, 201, 224, 231, 280], "ζ = 3/8*": [34, 50, 68, 81, 84, 108, 117, 121, 126, 144, 151, 163, 171, 179, 201, 223, 231, 280], "ζ = 1/2": [46, 56, 64, 68, 99, 108, 116, 116, 122, 143, 151, 163, 172, 180, 200, 222, 230, 279]}, "(0, ζ, 0)": {"ζ = 0": [0, 0, 0, 97, 102, 108, 115, 125, 133, 135, 160, 166, 173, 177, 202, 226, 232, 281], "ζ = 1/8*": [19, 33, 45, 94, 107, 115, 119, 129, 133, 134, 159, 164, 174, 178, 205, 226, 230, 278], "ζ = 1/4*": [42, 65, 78, 92, 108, 122, 126, 132, 138, 143, 160, 161, 173, 185, 208, 220, 232, 270], "ζ = 3/8*": [63, 86, 93, 95, 104, 119, 125, 140, 147, 149, 162, 165, 177, 189, 208, 212, 238, 263], "ζ = 1/2": [76, 84, 95, 98, 115, 117, 119, 138, 150, 153, 166, 168, 180, 188, 208, 210, 241, 260]}, "(0, 0, ζ)": {"ζ = 0": [0, 0, 0, 97, 102, 108, 115, 125, 133, 135, 160, 166, 173, 177, 202, 226, 232, 281], "ζ = 1/8*": [5, 6, 10, 96, 102, 108, 115, 125, 133, 135, 160, 166, 173, 177, 202, 226, 232, 281], "ζ = 1/4*": [10, 10, 19, 95, 101, 107, 115, 125, 133, 136, 160, 166, 173, 176, 202, 225, 232, 281], "ζ = 3/8*": [13, 14, 25, 93, 99, 107, 116, 125, 133, 136, 160, 165, 172, 175, 201, 225, 231, 281], "ζ = 1/2": [14, 15, 28, 93, 99, 107, 116, 124, 133, 136, 160, 165, 172, 175, 201, 225, 231, 281]}}, "density_of_states": {"bin_width_cm-1": 20, "percent_of_modes": [0, 2, 3, 7, 9, 10, 16, 11, 15, 4, 8, 7, 1, 5, 0]}, "mean_frequency_cm-1": 148, "mean_frequency_by_element_cm-1": {"W": 152, "Te": 132, "Se": 185}, "debye_temperature_of_the_mean_frequency_K": 283, "widest_gap_cm-1": 17, "branch_groups": [{"branches": 14, "range_cm-1": [0, 189], "kinetic_energy_percent": {"Te": 59, "W": 30, "Se": 11}}, {"branches": 3, "range_cm-1": [200, 243], "kinetic_energy_percent": {"W": 49, "Se": 29, "Te": 22}}, {"branches": 1, "range_cm-1": [260, 281], "kinetic_energy_percent": {"Se": 63, "W": 33}}], "zero_point_energy_meV_per_atom": 27.5, "vibrational_free_energy_meV_per_atom": {"50 K": 27, "100 K": 22, "200 K": 1, "298 K": -32, "600 K": -175, "1000 K": -425}, "vibrational_entropy_J_per_K_mol_atoms": {"50 K": 4.3, "100 K": 13.2, "200 K": 27.2, "298 K": 36.5, "600 K": 53.5, "1000 K": 66.1}, "isochoric_heat_capacity_J_per_K_mol_atoms": {"50 K": 8.3, "100 K": 17.2, "200 K": 22.5, "298 K": 23.8, "600 K": 24.6, "1000 K": 24.8}, "isochoric_specific_heat_at_298_K_J_per_g_K": 0.172, "mean_on_site_force_constant_N_per_m": {"W": 297, "Te": 146, "Se": 179}, "rms_displacement_along_one_axis_at_298_K_Å": {"W": 0.076, "Te": 0.085, "Se": 0.086}, "rms_displacement_along_one_axis_at_0_K_Å": {"W": 0.029, "Te": 0.035, "Se": 0.038}, "rms_displacement_by_axis_at_298_K_Å": {"W": {"a": 0.062, "b": 0.074, "c": 0.089}, "Te": {"a": 0.079, "b": 0.08, "c": 0.095}, "Se": {"a": 0.088, "b": 0.079, "c": 0.09}}}, "ground_state": {"method": "r²SCAN+rVV10", "program": "dft", "energy_above_hull_meV_per_atom": 17, "magnetic_order": "none"}, "notes_on_the_results": {"notes": ["The zone's boundary is listed only where a wave doubles the cell. The softest mode there has 47% of its kinetic energy on Te and 44% on W, and moves the atoms mostly along b.", "The displacements are rough, since they rest on long waves that slide layers, chains or molecules past one another.", "It's calculated as a metal, without LO–TO splitting, so if the real crystal has a gap, the top of each band of modes may be too low.", "The remaining notes are on the crystal's structure and ground state.", "Learned potentials relaxed some other structures of this formula and put them higher, and DFT didn't calculate them, so one may still be lower."]}, "run_times": {"this_property": ["r²SCAN+rVV10 single point, 110 runs: from 14 s (6 atoms, 576 k-points) to 65 s (12 atoms, 672 k-points) on 16 vCPUs (AMD EPYC), summing to 69 min.", "phonopy, phonon spectrum and thermal properties from given force constants (6 atoms): 1 s on 4 vCPUs (Intel Xeon).", "phonopy, phonon density of states from given force constants (6 atoms): 1 s on 4 vCPUs (Intel Xeon).", "phonopy, phonon dispersion from given force constants (6 atoms): 1 s on 4 vCPUs (Intel Xeon).", "Together these used 18 vCPU-hours."]}}